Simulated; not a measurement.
{"formula": "Y3Zn2Al9", "space_group": "Immm", "property": "relaxed structure and formation energy", "method": {"name": "r²SCAN", "program": "dft", "known_error": "On alloys and other crystals with few anions or none in our tests, it missed measured formation enthalpies by 0.05 eV per atom and volumes by 1.5% on average. Its competing phases and elements may have used any of our builds. Put on one zero, their energies agreed within 0.13 meV per atom in nine of ten, but about one magnetic run in fifty ended in another state."}, "notes": ["A learned potential took the relaxation's first steps, and DFT finished it. No distortion of lower symmetry was looked for, except any that an order of spins or orbitals brings, so the crystal may be unstable against one.", "The hull is built from a list of measured and predicted phases of these elements, in the same method. Most of those were relaxed by a learned potential and then loosely by DFT, which in a few left the potential's cell as it was.", "In our tests the cohesive energies of 22 transition metals missed by 0.4 eV per atom on average, and a compound carries its elements' errors in proportion.", "The states at the Fermi level are averaged over about 0.1 eV.", "A label such as Y1 counts that element's sites, in the structure's order.", "The formation energy is relative to hcp Y (ferromagnetic in r²SCAN, unlike the real metal; the moments lower that metal by about 40 meV per Y atom), hcp Zn and fcc Al.", "Our list of phases has no other structure of this formula, so none was compared."], "values": {"formation_energy_eV_per_atom": -0.396, "energy_above_hull_meV_per_atom": 39, "cohesive_energy_eV_per_atom": 3.8, "band_gap_eV": 0.0, "states_at_fermi_level_per_eV_per_atom": 0.27, "unenhanced_sommerfeld_coefficient_mJ_per_K2_per_mol_of_atoms": 0.64, "density_g_per_cm3": 4.03, "volume_Å3_per_atom": 18.87, "magnetic_order": "none", "dimensions_of_bonding": 3, "is_polar": false, "nearest_neighbours_Å": {"Zn–Al": 2.56, "Al–Al": 2.58, "Y–Zn": 3.1, "Y–Al": 3.12}, "neighbours": {"Y1": "12 Al (8 at 3.18 and 4 at 3.25 Å)", "Y2": "2 Zn at 3.10 Å and 12 Al (10 at 3.12 to 3.15 and 2 at 3.56 Å)", "Zn": "8 Al (2 at 2.56, 4 at 2.72 and 2 at 2.98 Å) and 2 Y at 3.10 Å", "Al1": "4 Al at 2.80 Å, 4 Zn at 2.98 Å and 4 Y at 3.12 Å [cuboctahedron]", "Al2": "4 Al (2 at 2.62, 1 at 2.70 and 1 at 2.80 Å), 2 Zn at 2.72 Å and 4 Y (2 at 3.15, 1 at 3.25 and 1 at 3.56 Å) [1 more Al at 3.36 Å]", "Al3": "1 Zn at 2.56 Å, 4 Al (1 at 2.58, 2 at 2.62 and 1 at 2.70 Å) and 4 Y (2 at 3.14 and 2 at 3.18 Å)"}, "shortest_distances_of_other_pairs_Å": {"Y–Y": 3.89}, "lowest_mixture_of_other_formulas": [{"formula": "YAl3", "space_group": "P6_3/mmc", "share_of_atoms": 0.571, "formation_energy_eV_per_atom": -0.468, "structure_is_from": "the Materials Project"}, {"formula": "YZn2Al2", "space_group": "I4/mmm", "share_of_atoms": 0.357, "formation_energy_eV_per_atom": -0.467, "structure_is_by_analogy": true}, {"formula": "Al", "share_of_atoms": 0.071}], "energy_above_that_mixture_meV_per_atom": 39}, "structure": {"cell": {"a": 4.259, "b": 10.035, "c": 12.363}, "sites": [["Y", "2a", 0, 0, 0], ["Y", "4i", 0, 0, 0.315], ["Zn", "4h", 0, 0.2084, 0.5], ["Al", "2d", 0.5, 0, 0.5], ["Al", "8l", 0, 0.2773, 0.1359], ["Al", "8l", 0, 0.3716, 0.3404]], "relaxed_in": "r²SCAN", "before_relaxation": {"source": "a calculated one from the Alexandria database", "space_group": "Immm", "cell": {"a": 4.29, "b": 10.11, "c": 12.386}, "sites": [["Y", "2a", 0, 0, 0], ["Y", "4i", 0, 0, 0.3144], ["Zn", "4h", 0, 0.2055, 0.5], ["Al", "2d", 0.5, 0, 0.5], ["Al", "8l", 0, 0.2777, 0.138], ["Al", "8l", 0, 0.3724, 0.3419]]}}, "notes_on_the_results": {"notes": ["The relaxed crystal is itself among the listed phases, one from Alexandria.", "No lower state came from starting with parallel spins.", "Its electrons could fill whole bands, but these overlap the next by at least 1.17 eV."]}, "run_times": {"relaxation_and_ground_state": ["The learned potential PET-MAD, first guess at the structure, which DFT may not use (14 atoms): 14 s on 4 vCPUs (AMD EPYC).", "r²SCAN single point, 2 runs (14 atoms): 10 s (40 k-points, spin-polarised) and 13 s (135 k-points, light settings) on 4 vCPUs (AMD EPYC).", "r²SCAN single point, 3 runs (14 atoms): from 7 s to 7 s (both of those: 135 k-points, spin-polarised, light settings) on 16 vCPUs (AMD EPYC), summing to 21 s.", "r²SCAN relaxation, 2 runs (14 atoms, 5 steps): 11 s (135 k-points) and 15 s (375 k-points) on 16 vCPUs (AMD EPYC).", "r²SCAN single point with band energies (14 atoms, 160 k-points, bands at 166 k-points): 8 s on 16 vCPUs (AMD EPYC).", "Together these used 17 vCPU-minutes."]}}